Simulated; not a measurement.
{"formula": "La3Au9In2", "space_group": "Immm", "property": "Mössbauer parameters", "of": {"nucleus": "197Au"}, "method": {"name": "r²SCAN", "program": "dft", "known_error": "Those of linear gold(I) were 11 to 38% too small, and those of square-planar gold(III) up to 1.9 mm/s off, most of all where the measured one is near zero."}, "notes": ["Spin–orbit coupling is left out, which can move the gradients at and beside Au and In. In our tests it moved some heavy elements' by next to nothing, and Bi's in Bi₂Se₃ by over half.", "The line was fitted to shifts from −1.47 to +2.45 mm/s, so one outside that range may be further off."], "structure": {"cell": {"a": 4.675, "b": 9.614, "c": 14.008}, "sites": [["La", "2a", 0, 0, 0], ["La", "4i", 0, 0, 0.2848], ["Au", "2d", 0.5, 0, 0.5], ["Au", "8l", 0, 0.2929, 0.1404], ["Au", "8l", 0, 0.3592, 0.3441], ["In", "4h", 0, 0.1811, 0.5]], "relaxed_in": "r²SCAN", "starting_structure": "a calculated one from the Alexandria database"}, "values": {"sites": {"Au1": {"isomer_shift_mm_per_s": null, "quadrupole_splitting_mm_per_s": -0.86, "Vzz_1e21_V_per_m2": -8.08, "asymmetry": 0.03, "Vzz_axis": "along c"}, "Au2": {"isomer_shift_mm_per_s": null, "quadrupole_splitting_mm_per_s": 1.84, "Vzz_1e21_V_per_m2": 17.2, "asymmetry": 0.23, "Vzz_axis": "at 71° to its shortest bond (to Au)"}, "Au3": {"isomer_shift_mm_per_s": null, "quadrupole_splitting_mm_per_s": -2.31, "Vzz_1e21_V_per_m2": -21.0, "asymmetry": 0.48, "Vzz_axis": "towards a neighbouring Au"}}}, "ground_state": {"method": "r²SCAN", "program": "dft", "energy_above_hull_meV_per_atom": 42, "magnetic_order": "none"}, "notes_on_the_results": {"notes": ["The parameters are for atoms at rest. Velocities are for the γ ray of 77.3 keV. The splitting has the sign of eQVzz, for the ground level's tabulated quadrupole moment Q of +547 mb (Stone, IAEA, INDC(NDS)-0833, 2021). A site's number counts its element's sites in the structure's order.", "At Au1 the isomer shift comes out as +1.93 mm/s.", "At Au2 the isomer shift comes out as +3.64 mm/s.", "At Au3 the isomer shift comes out as +3.63 mm/s.", "By Löwdin's projections in the DFT code, Au1's d orbitals hold 9.68 electrons, and dxy + dx²−y² − (dxz + dyz)/2 − dz² is −0.03, with z along the axis of Vzz; Au2's d orbitals hold 9.68 electrons, and dxy + dx²−y² − (dxz + dyz)/2 − dz² is 0.00, with z along the axis of Vzz; Au3's d orbitals hold 9.65 electrons, and dxy + dx²−y² − (dxz + dyz)/2 − dz² is 0.00, with z along the axis of Vzz. These counts move charge from anions to cations, so they compare only between sites with like neighbours, and to about 0.03 electron. A positive imbalance makes Vzz more positive, but uneven p orbitals, which aren't counted, often outweigh it.", "The isomer shift is against a source in Pt, from the density at the nucleus by a straight line that is fitted to the measured shifts of 12 sites. It misses those by nearly a fifth of their range, so the shift isn't given as a value."]}, "run_times": {"this_property": ["r²SCAN single point with electric field gradients (14 atoms, 675 k-points): 2.3 min on 4 vCPUs (Intel Xeon).", "r²SCAN single point with electric field gradients on a coarser k-mesh as a check (14 atoms, 288 k-points): 96 s on 4 vCPUs (Intel Xeon).", "r²SCAN single point (14 atoms, 288 k-points): 27 s on 16 vCPUs (AMD EPYC).", "Together these used 23 vCPU-minutes."]}}